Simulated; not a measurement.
{"formula": "Y3Pt3Zn", "space_group": "Cmcm", "property": "relaxed structure and formation energy", "method": {"name": "r²SCAN", "program": "our DFT code", "known_error": "On alloys and other crystals with few anions or none in our tests, it missed measured formation enthalpies by 0.05 eV per atom and volumes by 1.5% on average. Its competing phases and elements may have used any of our builds. Put on one zero, their energies agreed within 0.13 meV per atom in nine of ten, but about one magnetic run in fifty ended in another state."}, "notes": ["A learned potential took the relaxation's first steps, and DFT finished it. No distortion of lower symmetry was looked for, except any that an order of spins or orbitals brings, so the crystal may be unstable against one.", "The values with spin–orbit coupling rest on a further run, with no atom moved. All the others leave it out. In our tests on six compounds, our DFT code and VASP differed by 0.01 eV per atom on average in the coupling's effect on the formation energy.", "The hull is built from a list of measured and predicted phases of these elements, in the same method. Most of those were relaxed by a learned potential and then loosely by DFT, which in a few left the potential's cell as it was.", "In our tests the cohesive energies of 22 transition metals missed by 0.4 eV per atom on average, and a compound carries its elements' errors in proportion.", "The states at the Fermi level are averaged over about 0.1 eV.", "A label such as Y1 counts that element's sites, in the structure's order.", "The formation energy is relative to hcp Y (ferromagnetic in r²SCAN, unlike the real metal; the moments lower that metal by about 40 meV per Y atom), fcc Pt and hcp Zn.", "Our list of phases has no other structure of this formula, so none was compared."], "values": {"formation_energy_eV_per_atom": -1.167, "energy_above_hull_meV_per_atom": 50, "cohesive_energy_eV_per_atom": 5.58, "band_gap_eV": 0.0, "states_at_fermi_level_per_eV_per_atom": 0.61, "unenhanced_sommerfeld_coefficient_mJ_per_K2_per_mol_of_atoms": 1.43, "density_g_per_cm3": 10.27, "volume_Å3_per_atom": 21.19, "magnetic_order": "none", "formation_energy_with_spin_orbit_eV_per_atom": -1.149, "band_gap_with_spin_orbit_eV": 0.0, "states_at_fermi_level_with_spin_orbit_per_eV_per_atom": 0.58, "dimensions_of_bonding": 3, "is_polar": false, "nearest_neighbours_Å": {"Pt–Zn": 2.57, "Pt–Pt": 2.83, "Y–Pt": 2.85}, "neighbours": {"Y1": "7 Pt (1 at 2.85, 4 at 3.09 and 2 at 3.10 Å) and 2 Y at 3.47 Å", "Y2": "6 Pt (2 at 2.91, 2 at 2.98 and 2 at 3.02 Å), 3 Zn (2 at 3.25 and 1 at 3.47 Å) and 1 Y at 3.47 Å", "Pt1": "2 Pt at 2.83 Å and 7 Y (1 at 2.85, 4 at 2.91 and 2 at 3.10 Å)", "Pt2": "2 Zn at 2.57 Å (105° apart), 1 Pt at 2.83 Å and 6 Y (2 at 2.98, 2 at 3.02 and 2 at 3.09 Å)", "Zn": "4 Pt at 2.57 Å and 8 Y (4 at 3.25, 2 at 3.47 and 2 at 3.52 Å) [distorted icosahedron]"}, "lowest_mixture_of_other_formulas": [{"formula": "YPt", "space_group": "Pnma", "share_of_atoms": 0.571, "formation_energy_eV_per_atom": -1.351, "structure_is_from": "the Materials Project"}, {"formula": "YPtZn", "space_group": "Pnma", "share_of_atoms": 0.429, "formation_energy_eV_per_atom": -1.04, "structure_is_by_analogy": true}], "energy_above_that_mixture_meV_per_atom": 50}, "structure": {"cell": {"a": 4.077, "b": 10.37, "c": 14.035}, "sites": [["Y", "4c", 0, 0.0304, 0.25], ["Y", "8f", 0, 0.3023, 0.1064], ["Pt", "4c", 0, 0.7559, 0.25], ["Pt", "8f", 0, 0.4116, 0.5903], ["Zn", "4a", 0, 0, 0]], "relaxed_in": "r²SCAN", "before_relaxation": {"source": "a calculated one from the Alexandria database", "space_group": "Cmcm", "cell": {"a": 4.132, "b": 10.404, "c": 14.051}, "sites": [["Y", "4c", 0, 0.0307, 0.25], ["Y", "8f", 0, 0.3032, 0.106], ["Pt", "4c", 0, 0.7571, 0.25], ["Pt", "8f", 0, 0.41, 0.5913], ["Zn", "4a", 0, 0, 0]]}}, "notes_on_the_results": {"notes": ["No lower state came from starting with parallel or opposed spins."]}, "run_times": {"relaxation_and_ground_state": ["The learned potential PET-MAD, first guess at the structure, which DFT may not use (14 atoms): 13 s on 4 vCPUs (AMD EPYC).", "Our DFT code, r²SCAN single point, 2 runs (14 atoms): 25 s (40 k-points, spin-polarised) and 27 s (120 k-points, light settings) on 4 vCPUs (Intel Xeon).", "Our DFT code, r²SCAN single point, 9 runs: from 9 s (14 atoms, 120 k-points, spin-polarised, light settings) to 51 s (28 atoms, 60 k-points, spin-polarised, light settings) on 16 vCPUs, summing to 3.2 min.", "Our DFT code, r²SCAN relaxation (14 atoms, 180 k-points, 7 steps): 14 s on 16 vCPUs (AMD EPYC).", "Our DFT code, r²SCAN single point with band energies (14 atoms, 160 k-points, bands at 147 k-points): 33 s on 16 vCPUs (Intel Xeon).", "Our DFT code, r²SCAN single point with density of states (14 atoms, 96 k-points, 768-point k-mesh for the density of states): 26 s on 16 vCPUs (Intel Xeon).", "Our DFT code, r²SCAN+SOC single point with density of states (14 atoms, 96 k-points, 768-point k-mesh for the density of states): 42 s on 16 vCPUs (AMD EPYC).", "Together these used 86 vCPU-minutes."]}}